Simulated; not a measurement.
{"formula": "TiCrAl", "space_group": "Amm2", "property": "relaxed structure and formation energy", "method": {"name": "r²SCAN", "program": "dft", "known_error": "On magnetic metals in our tests, it missed measured formation enthalpies by 0.08 eV per atom and volumes by 2% on average. Its competing phases and elements may have used any of our builds. Put on one zero, their energies agreed within 0.13 meV per atom in nine of ten, but about one magnetic run in fifty ended in another state."}, "notes": ["A learned potential took the relaxation's first steps, and DFT finished it. No distortion of lower symmetry was looked for, except any that an order of spins or orbitals brings, so the crystal may be unstable against one.", "The hull is built from a list of measured and predicted phases of these elements, in the same method. Most of those were relaxed by a learned potential and then loosely by DFT, which in a few left the potential's cell as it was.", "In our tests the cohesive energies of 22 transition metals missed by 0.4 eV per atom on average, and a compound carries its elements' errors in proportion.", "The states at the Fermi level are averaged over about 0.1 eV.", "A label such as Ti1 counts that element's sites, in the structure's order.", "The formation energy is relative to ω-Ti (lower in r²SCAN than its usual form), antiferromagnetic bcc Cr and fcc Al.", "Our list of phases has no other structure of this formula, so none was compared.", "The relaxed crystal is itself among the listed phases, one from the Materials Project.", "r²SCAN puts the magnetic metals Cr, Fe and Co too low in energy beside many of their compounds, so one that has been made can seem unstable, most of all where that element is among its competing phases. In our tests, the formation energies of CoSb, Co₂P, Zr₂Co, HfCo₂, FeGe, FeSi and Cr₃Si lay about 0.1 to 0.2 eV per atom above measured ones, but those of Pt's alloys with Cr or Fe (CrPt₃, FePt, FePt₃ and Fe₃Pt) lay about as far below.", "r²SCAN can give a metal moments that are too large, or that the real one lacks, and can choose the wrong order.", "r²SCAN's large moments on Cr made several metals' volumes over 5% too large in our tests."], "caution": "Some of these results are doubtful; see the notes after them.", "values": {"formation_energy_eV_per_atom": -0.161, "energy_above_hull_meV_per_atom": 136, "cohesive_energy_eV_per_atom": 4.08, "band_gap_eV": 0.0, "states_at_fermi_level_per_eV_per_atom": 0.63, "unenhanced_sommerfeld_coefficient_mJ_per_K2_per_mol_of_atoms": 1.48, "density_g_per_cm3": 4.5, "volume_Å3_per_atom": 15.59, "magnetic_order": "antiferromagnetic", "kind_of_order_is_decided_in_this_method": true, "net_moment_μB_per_formula_unit": 0.0, "dimensions_of_bonding": 3, "is_polar": true, "nearest_neighbours_Å": {"Cr–Cr": 2.35, "Cr–Al": 2.48, "Ti–Al": 2.88, "Ti–Cr": 2.9}, "neighbours": {"Ti1": "5 Al (1 at 2.88, 2 at 3.02 and 2 at 3.04 Å), 7 Cr at 2.95 to 2.99 Å and 4 Ti (1 at 3.04, 2 at 3.09 and 1 at 3.17 Å)", "Ti2": "5 Cr (2 at 2.90, 1 at 2.94 and 2 at 3.03 Å), 7 Al (2 at 2.96, 3 at 2.98 and 2 at 3.05 Å) and 4 Ti (2 at 3.09, 1 at 3.17 and 1 at 3.22 Å)", "Cr1 and Cr3": "4 Cr at 2.35 to 2.78 Å, 2 Al at 2.52 to 2.57 Å and 6 Ti at 2.90 to 2.98 Å [icosahedron]", "Cr2": "6 Al (2 at 2.48, 2 at 2.55 and 2 at 2.60 Å) and 6 Ti (2 at 2.99 and 4 at 3.03 Å) [icosahedron]", "Al1": "4 Cr (1 at 2.52, 1 at 2.55 and 2 at 2.57 Å), 2 Al at 2.62 Å and 6 Ti (1 at 2.88, 3 at 2.98 and 2 at 3.04 Å) [icosahedron]", "Al2": "2 Cr at 2.48 and 2.60 Å, 4 Al (1 at 2.51, 1 at 2.61 and 2 at 2.62 Å) and 6 Ti (2 at 2.96, 2 at 3.02 and 2 at 3.05 Å) [icosahedron]"}, "lowest_mixture_of_other_formulas": [{"formula": "TiAl", "space_group": "P4/mmm", "share_of_atoms": 0.381, "formation_energy_eV_per_atom": -0.444, "structure_is_from": "the Materials Project"}, {"formula": "Ti3Cr3Al2", "space_group": "R3m", "share_of_atoms": 0.381, "formation_energy_eV_per_atom": -0.266, "structure_is_from": "our own calculations"}, {"formula": "Cr4Al", "space_group": "I4/m", "share_of_atoms": 0.238, "formation_energy_eV_per_atom": -0.113, "structure_is_from": "Alexandria"}], "energy_above_that_mixture_meV_per_atom": 136}, "structure": {"cell": {"a": 8.331, "b": 5.126, "c": 8.763}, "sites": [["Ti", "4c", 0.1827, 0, 0], ["Ti", "4c", 0.3067, 0, 0.3417], ["Cr", "2a", 0, 0, 0.5082], ["Cr", "2b", 0.5, 0, 0.8393], ["Cr", "4d", 0, 0.2291, 0.2587], ["Al", "4c", 0.2452, 0, 0.6772], ["Al", "4e", 0.5, 0.245, 0.0835]], "relaxed_in": "r²SCAN", "before_relaxation": {"source": "a calculated one from the Materials Project", "space_group": "Amm2", "cell": {"a": 8.269, "b": 4.982, "c": 8.578}, "sites": [["Ti", "4c", 0.1786, 0, 0], ["Ti", "4c", 0.3073, 0, 0.3364], ["Cr", "2a", 0, 0, 0.4955], ["Cr", "2b", 0.5, 0, 0.8391], ["Cr", "4d", 0, 0.23, 0.2615], ["Al", "4c", 0.2426, 0, 0.6788], ["Al", "4e", 0.5, 0.2449, 0.0839]]}}, "notes_on_the_results": {"notes": ["In its magnetic order, a distortion strains the crystal by up to 0.9% and shifts atoms by up to 0.09 Å, which is averaged out in the structure that is given."]}, "run_times": {"relaxation_and_ground_state": ["The learned potential PET-OMat, first guess at the structure, which DFT may not use (12 atoms): 7 s on 4 vCPUs (Intel Xeon).", "r²SCAN single point (12 atoms, 48 k-points, spin-polarised): 3.3 min on 4 vCPUs (AMD EPYC).", "r²SCAN relaxation, 7 runs (spin-polarised): from 54 s (24 atoms, 240 k-points, 2 steps) to 4.5 min (24 atoms, 135 k-points, 11 steps) on 16 vCPUs (AMD EPYC), summing to 12 min.", "r²SCAN single point, 7 runs (12 atoms, light settings): from 14 s (180 k-points) to 44 s (180 k-points, spin-polarised) on 4 vCPUs (AMD EPYC), summing to 3.8 min.", "r²SCAN single point, 15 runs (spin-polarised): from 14 s (12 atoms, 180 k-points, light settings) to 50 s (24 atoms, 90 k-points, light settings) on 16 vCPUs (AMD EPYC), summing to 6.7 min.", "r²SCAN relaxation (24 atoms, 120 k-points, spin-polarised, 8 steps): 18 min on 16 vCPUs (AMD EPYC).", "r²SCAN single point with band energies (24 atoms, 240 k-points, bands at 208 k-points, spin-polarised): 3.2 min on 16 vCPUs (AMD EPYC).", "Together these used 11 vCPU-hours."]}}